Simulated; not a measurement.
{"material": "amorphous TiO₂ on InAs", "family": "amorphous insulators on silicon, germanium and other cubic channels", "design": {"channel": "InAs", "host": "Ti", "guest": null, "share": 0.1, "nitrogen": 0}, "what": "one periodic stack of amorphous TiO₂ and InAs(001), with two interfaces", "formula": "In48Ti52As40O116", "method": "A stack is periodic, with two abrupt interfaces on InAs(001), and has no native oxide, interlayer, hydrogen or fixed charge. Both of the channel's faces end in In. The insulator has just enough extra anions to take the electrons of the faces' cut bonds. The insulator was melted and quenched between the faces by the learned potential PET-MAD, with every mass set to 25 u, under restraints that keep the channel whole, its back bonds free of anions, the anions apart and the film unpolarised. Then r²SCAN relaxed it for up to about eight steps at one k-point, with the channel's inner planes held, and lined up the two sides by the potentials at their atoms. The insulator's edges are medians over 6 cells of the glass alone, which PET-MAD quenched and r²SCAN relaxed. They are from PBE0 with 1/ε∞ of exact exchange, in one snapshot of PET-MAD's zero-point and 300 K vibrations. The channel's edges are HSE06's at r²SCAN's lattice, with the valence edge raised as spin–orbit coupling raises r²SCAN's. The code is our DFT code, but for the channel's lattice and spin–orbit shift and the glass's ε∞, which are VASP's.", "check_against_measurements": {"summary": "This method failed its check, against internal photoemission from one group on 12 channels and photoemission from seven groups on silicon. Between channels, a change in the insulator's conduction edge over the channel's valence edge was 0.68 eV off (root mean square), where 0.5 was allowed and predicting no change gives 0.70. A change of insulator was 0.69 eV off for electrons, against 0.64, and 0.87 for holes, against 0.92. Without silica, both were about twice as far off as predicting no change. Against internal photoemission, the conduction edges of insulators other than silica lay 0.5 eV too low on silicon, on average, and 0.5 eV too high on germanium. Barriers for holes were 0.7 eV too high on average, and Al₂O₃'s and HfO₂'s on silicon 0.9 to 2.3 eV too high. Nine of the alloy channels weren't compared, SiGe among them. The channel's gap, which the barrier for electrons subtracts, is unchecked, as are the density, the permittivity and the bonds.", "properties": {}}, "caveats": ["The potential feels no long-range field, and it sets where the ions near the interface end up, and so the interface's dipole. Melting eight pairs again in r²SCAN moved their mean barriers by up to 0.7 eV, and the standard errors leave that out.", "A stack has a gap if r²SCAN gives it over 0.3 eV at its one k-point. The others are averaged in, and the mean is unsound if they are the majority.", "By our own rule, a cell is partly crystallised if its cations' strongest Bragg peak is over half a perfect crystal's. Glassy ones have 0.15 to 0.4 of it, and some lie between.", "The hybrid's gaps of these glasses can miss those of real films by about 2 eV either way. Silica's is 9.9 eV against a measured 8.9 (Afanas'ev and Stesmans, 2000)."], "this_stack": {"electron_barrier_ev": 1.886, "hole_barrier_ev": 2.538, "r2scan_gap_at_one_k_point_ev": 1.209}, "mean_of_all_stacks": {"electron_barrier_ev": 1.914, "hole_barrier_ev": 2.511, "percent_with_a_gap": 100.0}, "partly_crystallised": false, "strongest_bragg_peak_of_the_cations": 0.225, "mean_atom_of_the_channel_faces": {"bonds_to_insulator_anions": 2.562, "bonds_to_insulator_cations": 0.438, "bonds_along_the_face": 0.0, "share_with_under_four_bonds": 0.0}, "largest_force_left_ev_angstrom": 0.373, "quench_ps": 14.1, "structure_from_learned_potential": {"lattice_angstrom": [[12.219, 0.0, 0.0], [0.0, 12.219, 0.0], [0.0, 0.0, 33.475]], "sites_fractional": [["In", 0.037, 0.0252, 0.4702], ["In", 0.2401, 0.2419, 0.453], ["In", 0.9703, 0.4792, 0.4329], ["In", 0.2795, 0.769, 0.4651], ["In", 0.5254, 0.0121, 0.452], ["In", 0.7406, 0.2497, 0.4396], ["In", 0.5303, 0.5582, 0.4689], ["In", 0.742, 0.7315, 0.4579], ["As", 0.1262, 0.3642, 0.4043], ["As", 0.376, 0.121, 0.4112], ["As", 0.1318, 0.8798, 0.4198], ["As", 0.3832, 0.6319, 0.4158], ["As", 0.6039, 0.39, 0.4108], ["As", 0.8881, 0.1128, 0.4147], ["As", 0.6372, 0.8743, 0.4086], ["As", 0.8563, 0.6323, 0.4008], ["In", 0.9944, 0.2411, 0.363], ["In", 0.2489, 0.9966, 0.3663], ["In", 0.0042, 0.7565, 0.3666], ["In", 0.2569, 0.5042, 0.3664], ["In", 0.4968, 0.2514, 0.3654], ["In", 0.756, 0.0003, 0.3644], ["In", 0.5025, 0.7541, 0.3657], ["In", 0.7372, 0.4909, 0.3622], ["As", 0.125, 0.125, 0.3194], ["As", 0.375, 0.375, 0.3194], ["As", 0.125, 0.625, 0.3194], ["As", 0.375, 0.875, 0.3194], ["As", 0.625, 0.125, 0.3194], ["As", 0.875, 0.375, 0.3194], ["As", 0.625, 0.625, 0.3194], ["As", 0.875, 0.875, 0.3194], ["In", 0.0, 0.0, 0.2738], ["In", 0.25, 0.25, 0.2738], ["In", 0.0, 0.5, 0.2738], ["In", 0.25, 0.75, 0.2738], ["In", 0.5, 0.0, 0.2738], ["In", 0.75, 0.25, 0.2738], ["In", 0.5, 0.5, 0.2738], ["In", 0.75, 0.75, 0.2738], ["As", 0.125, 0.375, 0.2281], ["As", 0.375, 0.125, 0.2281], ["As", 0.125, 0.875, 0.2281], ["As", 0.375, 0.625, 0.2281], ["As", 0.625, 0.375, 0.2281], ["As", 0.875, 0.125, 0.2281], ["As", 0.625, 0.875, 0.2281], ["As", 0.875, 0.625, 0.2281], ["In", 0.0, 0.25, 0.1825], ["In", 0.25, 0.0, 0.1825], ["In", 0.0, 0.75, 0.1825], ["In", 0.25, 0.5, 0.1825], ["In", 0.5, 0.25, 0.1825], ["In", 0.75, 0.0, 0.1825], ["In", 0.5, 0.75, 0.1825], ["In", 0.75, 0.5, 0.1825], ["As", 0.125, 0.125, 0.1369], ["As", 0.375, 0.375, 0.1369], ["As", 0.125, 0.625, 0.1369], ["As", 0.375, 0.875, 0.1369], ["As", 0.625, 0.125, 0.1369], ["As", 0.875, 0.375, 0.1369], ["As", 0.625, 0.625, 0.1369], ["As", 0.875, 0.875, 0.1369], ["In", 0.999, 0.9986, 0.0912], ["In", 0.2507, 0.2564, 0.0905], ["In", 0.9973, 0.5013, 0.0925], ["In", 0.2524, 0.7486, 0.0891], ["In", 0.4948, 0.004, 0.0916], ["In", 0.7504, 0.252, 0.0908], ["In", 0.4925, 0.5005, 0.0879], ["In", 0.7458, 0.7558, 0.0932], ["As", 0.1249, 0.3855, 0.047], ["As", 0.3845, 0.1375, 0.0456], ["As", 0.1315, 0.884, 0.0432], ["As", 0.357, 0.6163, 0.0374], ["As", 0.6262, 0.3752, 0.0422], ["As", 0.8636, 0.1122, 0.0458], ["As", 0.6223, 0.8781, 0.048], ["As", 0.8694, 0.6301, 0.0496], ["In", 0.0074, 0.2344, 0.0114], ["In", 0.251, 0.0277, 0.9994], ["In", 0.017, 0.7347, 0.0071], ["In", 0.2021, 0.513, 0.9855], ["In", 0.5448, 0.2121, 0.9975], ["In", 0.7327, 0.9916, 0.9945], ["In", 0.493, 0.7558, 0.0043], ["In", 0.7273, 0.5311, 0.0025], ["O", 0.7461, 0.854, 0.9529], ["O", 0.3888, 0.3789, 0.8824], ["O", 0.8512, 0.8238, 0.4898], ["O", 0.842, 0.0435, 0.7916], ["O", 0.9757, 0.2477, 0.5493], ["O", 0.832, 0.8982, 0.6689], ["Ti", 0.4391, 0.011, 0.6898], ["Ti", 0.8999, 0.777, 0.7012], ["Ti", 0.124, 0.2616, 0.9369], ["Ti", 0.6125, 0.2078, 0.5263], ["O", 0.0363, 0.5913, 0.471], ["O", 0.9211, 0.2948, 0.7498], ["O", 0.1007, 0.3311, 0.5995], ["Ti", 0.9048, 0.8428, 0.5382], ["Ti", 0.0749, 0.2423, 0.8446], ["O", 0.2632, 0.0077, 0.9364], ["Ti", 0.7814, 0.1148, 0.911], ["O", 0.6931, 0.3332, 0.5224], ["O", 0.9959, 0.7279, 0.6642], ["Ti", 0.6741, 0.8619, 0.6758], ["Ti", 0.7179, 0.3629, 0.6323], ["O", 0.0952, 0.4765, 0.5452], ["Ti", 0.0479, 0.3685, 0.7546], ["O", 0.9265, 0.6732, 0.7426], ["Ti", 0.282, 0.7023, 0.5675], ["O", 0.5247, 0.8075, 0.7954], ["O", 0.4615, 0.2653, 0.949], ["Ti", 0.964, 0.4164, 0.5744], ["O", 0.9927, 0.844, 0.5939], ["O", 0.0085, 0.904, 0.8127], ["O", 0.6151, 0.4151, 0.9118], ["O", 0.0441, 0.129, 0.8088], ["O", 0.7916, 0.829, 0.8095], ["Ti", 0.3199, 0.5222, 0.8012], ["O", 0.5093, 0.8818, 0.6741], ["Ti", 0.1877, 0.1295, 0.716], ["Ti", 0.1566, 0.8426, 0.8159], ["O", 0.4301, 0.0235, 0.8211], ["O", 0.2114, 0.8531, 0.5644], ["O", 0.2154, 0.7479, 0.8501], ["O", 0.6877, 0.508, 0.6321], ["O", 0.4436, 0.5977, 0.8007], ["Ti", 0.2971, 0.677, 0.8879], ["O", 0.9997, 0.3098, 0.9544], ["Ti", 0.6599, 0.9764, 0.5562], ["O", 0.2501, 0.3015, 0.5444], ["Ti", 0.1709, 0.5044, 0.5977], ["O", 0.8274, 0.489, 0.9514], ["O", 0.583, 0.7268, 0.4871], ["O", 0.0428, 0.9232, 0.9174], ["O", 0.2627, 0.5671, 0.9277], ["O", 0.5719, 0.105, 0.5741], ["Ti", 0.7189, 0.6533, 0.6376], ["Ti", 0.5331, 0.6914, 0.8303], ["Ti", 0.382, 0.3755, 0.5225], ["O", 0.2967, 0.5457, 0.574], ["O", 0.9932, 0.5457, 0.8916], ["O", 0.3548, 0.3793, 0.7868], ["O", 0.9302, 0.876, 0.7421], ["O", 0.9648, 0.7, 0.5443], ["Ti", 0.1498, 0.0104, 0.9013], ["Ti", 0.2606, 0.2685, 0.7844], ["O", 0.7817, 0.2652, 0.912], ["O", 0.6742, 0.9938, 0.6384], ["O", 0.6687, 0.6316, 0.8238], ["O", 0.8814, 0.4892, 0.537], ["O", 0.7803, 0.8958, 0.5639], ["O", 0.3863, 0.9091, 0.9908], ["O", 0.0818, 0.7315, 0.7861], ["O", 0.7568, 0.3401, 0.684], ["O", 0.7065, 0.5588, 0.4799], ["Ti", 0.5061, 0.3103, 0.9026], ["Ti", 0.7852, 0.9797, 0.8386], ["O", 0.5098, 0.1278, 0.6691], ["O", 0.1478, 0.9533, 0.6334], ["Ti", 0.1052, 0.9376, 0.5783], ["O", 0.54, 0.8762, 0.5704], ["O", 0.8594, 0.0267, 0.9477], ["O", 0.2862, 0.1288, 0.7595], ["O", 0.8994, 0.6544, 0.828], ["O", 0.6202, 0.1565, 0.4751], ["O", 0.295, 0.7904, 0.9235], ["O", 0.6091, 0.953, 0.5069], ["Ti", 0.9268, 0.602, 0.9342], ["O", 0.7551, 0.7178, 0.6868], ["O", 0.0067, 0.4944, 0.7918], ["Ti", 0.5388, 0.0497, 0.8615], ["Ti", 0.7677, 0.714, 0.8511], ["O", 0.3846, 0.9805, 0.6244], ["Ti", 0.2918, 0.0408, 0.8097], ["O", 0.3969, 0.7301, 0.5328], ["Ti", 0.5767, 0.9269, 0.772], ["O", 0.8346, 0.6805, 0.6082], ["O", 0.2283, 0.3705, 0.9509], ["O", 0.2873, 0.0302, 0.6896], ["O", 0.1671, 0.2812, 0.7308], ["Ti", 0.0698, 0.6128, 0.5202], ["O", 0.2555, 0.1854, 0.8302], ["O", 0.2601, 0.5334, 0.8523], ["O", 0.3693, 0.7484, 0.6117], ["O", 0.061, 0.4814, 0.7205], ["O", 0.8658, 0.0845, 0.8686], ["O", 0.0667, 0.0663, 0.7303], ["O", 0.64, 0.0008, 0.8148], ["O", 0.7563, 0.1198, 0.5452], ["O", 0.5195, 0.8037, 0.9446], ["Ti", 0.9273, 0.7763, 0.7876], ["Ti", 0.1283, 0.3237, 0.6529], ["O", 0.993, 0.5209, 0.6105], ["O", 0.4083, 0.8902, 0.4792], ["O", 0.8545, 0.3766, 0.4634], ["O", 0.838, 0.3407, 0.5961], ["O", 0.4632, 0.9847, 0.8999], ["O", 0.666, 0.8922, 0.7282], ["O", 0.7977, 0.4639, 0.8594], ["O", 0.3403, 0.3648, 0.4726], ["O", 0.8528, 0.1132, 0.6928], ["Ti", 0.1358, 0.2163, 0.5493], ["O", 0.6333, 0.7719, 0.8758], ["Ti", 0.8966, 0.8861, 0.9256], ["O", 0.203, 0.4506, 0.6486], ["O", 0.6822, 0.0249, 0.8847], ["O", 0.1525, 0.3373, 0.8838], ["Ti", 0.7773, 0.445, 0.503], ["O", 0.7929, 0.6636, 0.9068], ["O", 0.9402, 0.7547, 0.9512], ["O", 0.2428, 0.9149, 0.7821], ["O", 0.5387, 0.1948, 0.8697], ["O", 0.6347, 0.6486, 0.9743], ["O", 0.047, 0.5881, 0.9739], ["O", 0.6148, 0.7601, 0.6318], ["O", 0.1961, 0.1871, 0.6583], ["Ti", 0.5996, 0.1486, 0.626], ["Ti", 0.9801, 0.024, 0.7779], ["Ti", 0.5012, 0.8227, 0.5154], ["O", 0.0116, 0.9556, 0.5276], ["Ti", 0.4696, 0.8475, 0.6194], ["O", 0.8434, 0.8663, 0.877], ["O", 0.1389, 0.6577, 0.5952], ["O", 0.7534, 0.1774, 0.6261], ["Ti", 0.9871, 0.6957, 0.6103], ["Ti", 0.9351, 0.4926, 0.8441], ["O", 0.1342, 0.1587, 0.4944], ["O", 0.1998, 0.6887, 0.5137], ["Ti", 0.8578, 0.1847, 0.5776], ["O", 0.4719, 0.4901, 0.5193], ["Ti", 0.8735, 0.2598, 0.7], ["O", 0.4771, 0.2599, 0.5292], ["O", 0.6597, 0.1211, 0.9666], ["Ti", 0.66, 0.7492, 0.9309], ["O", 0.9656, 0.3388, 0.8466], ["O", 0.9234, 0.0751, 0.6062], ["O", 0.4364, 0.6774, 0.8736], ["O", 0.2168, 0.5725, 0.7669], ["Ti", 0.2491, 0.0499, 0.6322], ["O", 0.1338, 0.3358, 0.8017], ["O", 0.9887, 0.3031, 0.671], ["O", 0.0925, 0.1496, 0.8949], ["O", 0.1755, 0.093, 0.5786], ["Ti", 0.3919, 0.8954, 0.9363], ["Ti", 0.8259, 0.0387, 0.6474], ["O", 0.5881, 0.2978, 0.6204], ["Ti", 0.7593, 0.4083, 0.9082], ["O", 0.4775, 0.0014, 0.7412], ["Ti", 0.0694, 0.5943, 0.7581], ["Ti", 0.26, 0.4343, 0.8966], ["O", 0.2017, 0.972, 0.8518], ["O", 0.1409, 0.1564, 0.9797]]}, "structure_after_r2scan": {"lattice_angstrom": [[12.219, 0.0, 0.0], [0.0, 12.219, 0.0], [0.0, 0.0, 33.475]], "sites_fractional": [["In", 0.0249, 0.0136, 0.4697], ["In", 0.247, 0.2553, 0.4656], ["In", 0.9715, 0.4773, 0.433], ["In", 0.2748, 0.7655, 0.4617], ["In", 0.5136, 0.0023, 0.4522], ["In", 0.7316, 0.2414, 0.4471], ["In", 0.5258, 0.5401, 0.4665], ["In", 0.7327, 0.7235, 0.4569], ["As", 0.1301, 0.3585, 0.4089], ["As", 0.3671, 0.127, 0.4162], ["As", 0.1267, 0.8768, 0.4185], ["As", 0.3801, 0.6259, 0.4148], ["As", 0.6043, 0.3809, 0.4114], ["As", 0.8804, 0.1109, 0.4169], ["As", 0.6319, 0.8703, 0.4086], ["As", 0.8552, 0.6286, 0.4011], ["In", 0.9951, 0.2409, 0.3656], ["In", 0.2486, 1.0, 0.3679], ["In", 0.0016, 0.753, 0.3666], ["In", 0.2519, 0.4993, 0.3673], ["In", 0.4913, 0.2463, 0.3665], ["In", 0.7528, 0.9982, 0.3651], ["In", 0.4985, 0.7497, 0.3655], ["In", 0.7354, 0.4876, 0.3628], ["As", 0.125, 0.125, 0.3194], ["As", 0.375, 0.375, 0.3194], ["As", 0.125, 0.625, 0.3194], ["As", 0.375, 0.875, 0.3194], ["As", 0.625, 0.125, 0.3194], ["As", 0.875, 0.375, 0.3194], ["As", 0.625, 0.625, 0.3194], ["As", 0.875, 0.875, 0.3194], ["In", 0.0, 0.0, 0.2738], ["In", 0.25, 0.25, 0.2738], ["In", 0.0, 0.5, 0.2738], ["In", 0.25, 0.75, 0.2738], ["In", 0.5, 0.0, 0.2738], ["In", 0.75, 0.25, 0.2738], ["In", 0.5, 0.5, 0.2738], ["In", 0.75, 0.75, 0.2738], ["As", 0.125, 0.375, 0.2281], ["As", 0.375, 0.125, 0.2281], ["As", 0.125, 0.875, 0.2281], ["As", 0.375, 0.625, 0.2281], ["As", 0.625, 0.375, 0.2281], ["As", 0.875, 0.125, 0.2281], ["As", 0.625, 0.875, 0.2281], ["As", 0.875, 0.625, 0.2281], ["In", 0.0, 0.25, 0.1825], ["In", 0.25, 0.0, 0.1825], ["In", 0.0, 0.75, 0.1825], ["In", 0.25, 0.5, 0.1825], ["In", 0.5, 0.25, 0.1825], ["In", 0.75, 0.0, 0.1825], ["In", 0.5, 0.75, 0.1825], ["In", 0.75, 0.5, 0.1825], ["As", 0.125, 0.125, 0.1369], ["As", 0.375, 0.375, 0.1369], ["As", 0.125, 0.625, 0.1369], ["As", 0.375, 0.875, 0.1369], ["As", 0.625, 0.125, 0.1369], ["As", 0.875, 0.375, 0.1369], ["As", 0.625, 0.625, 0.1369], ["As", 0.875, 0.875, 0.1369], ["In", 0.0016, 0.9964, 0.0908], ["In", 0.2539, 0.2534, 0.0899], ["In", 0.0008, 0.4975, 0.0923], ["In", 0.2553, 0.7459, 0.0887], ["In", 0.4981, 0.001, 0.0912], ["In", 0.7531, 0.2494, 0.0902], ["In", 0.4954, 0.4974, 0.0873], ["In", 0.7495, 0.7521, 0.093], ["As", 0.1298, 0.3839, 0.0461], ["As", 0.3899, 0.1345, 0.0445], ["As", 0.1352, 0.8813, 0.0427], ["As", 0.3617, 0.6134, 0.0368], ["As", 0.6286, 0.3703, 0.0407], ["As", 0.8686, 0.111, 0.0447], ["As", 0.6263, 0.8746, 0.0476], ["As", 0.8727, 0.6258, 0.0491], ["In", 0.0152, 0.2317, 0.0102], ["In", 0.2591, 0.0203, 0.9982], ["In", 0.0211, 0.7292, 0.0073], ["In", 0.2101, 0.5093, 0.9844], ["In", 0.5526, 0.2033, 0.9957], ["In", 0.7418, 0.9838, 0.9944], ["In", 0.4985, 0.753, 0.0031], ["In", 0.7326, 0.5258, 0.0016], ["O", 0.7549, 0.8474, 0.9522], ["O", 0.4066, 0.3803, 0.8828], ["O", 0.8461, 0.8073, 0.4906], ["O", 0.8531, 0.0342, 0.7925], ["O", 0.9727, 0.2387, 0.5495], ["O", 0.8305, 0.8794, 0.6688], ["Ti", 0.4388, 0.0004, 0.6894], ["Ti", 0.9022, 0.7578, 0.7], ["Ti", 0.1384, 0.2546, 0.9368], ["Ti", 0.6013, 0.1999, 0.5289], ["O", 0.0388, 0.5876, 0.4719], ["O", 0.93, 0.2796, 0.7484], ["O", 0.112, 0.3211, 0.5968], ["Ti", 0.9004, 0.8268, 0.5385], ["Ti", 0.0846, 0.2395, 0.8456], ["O", 0.271, 0.0028, 0.9347], ["Ti", 0.7913, 0.1049, 0.9123], ["O", 0.6932, 0.3162, 0.5149], ["O", 0.9982, 0.7082, 0.6623], ["Ti", 0.6724, 0.8477, 0.6773], ["Ti", 0.7211, 0.3486, 0.6327], ["O", 0.0881, 0.4628, 0.5425], ["Ti", 0.0544, 0.3578, 0.7545], ["O", 0.9332, 0.6593, 0.7421], ["Ti", 0.2656, 0.7277, 0.5671], ["O", 0.5279, 0.7998, 0.7971], ["O", 0.4668, 0.2463, 0.9463], ["Ti", 0.961, 0.4037, 0.5723], ["O", 0.9893, 0.8275, 0.5944], ["O", 0.021, 0.8959, 0.8106], ["O", 0.6294, 0.3986, 0.9155], ["O", 0.0551, 0.1224, 0.8099], ["O", 0.8031, 0.8187, 0.8091], ["Ti", 0.3284, 0.5136, 0.8], ["O", 0.5052, 0.8704, 0.6732], ["Ti", 0.1935, 0.122, 0.715], ["Ti", 0.1713, 0.8338, 0.8129], ["O", 0.4452, 0.0115, 0.8173], ["O", 0.2014, 0.8609, 0.5656], ["O", 0.2452, 0.7399, 0.8433], ["O", 0.6895, 0.4937, 0.6339], ["O", 0.4522, 0.5891, 0.7995], ["Ti", 0.3113, 0.6685, 0.8856], ["O", 0.0139, 0.306, 0.9527], ["Ti", 0.6583, 0.9622, 0.5538], ["O", 0.2426, 0.2763, 0.5308], ["Ti", 0.1795, 0.4784, 0.5936], ["O", 0.8375, 0.482, 0.9519], ["O", 0.5717, 0.7126, 0.4854], ["O", 0.0531, 0.9163, 0.9143], ["O", 0.2696, 0.5631, 0.9261], ["O", 0.5697, 0.088, 0.5739], ["Ti", 0.7169, 0.6395, 0.6386], ["Ti", 0.5421, 0.6797, 0.8302], ["Ti", 0.3886, 0.3921, 0.5283], ["O", 0.3039, 0.4741, 0.5685], ["O", 0.0034, 0.5402, 0.8914], ["O", 0.3644, 0.3714, 0.7853], ["O", 0.9342, 0.8605, 0.7399], ["O", 0.9653, 0.684, 0.5454], ["Ti", 0.1611, 0.0034, 0.8985], ["Ti", 0.2706, 0.2603, 0.7832], ["O", 0.802, 0.2543, 0.9128], ["O", 0.6745, 0.9807, 0.6421], ["O", 0.677, 0.6225, 0.8231], ["O", 0.8697, 0.4779, 0.5397], ["O", 0.778, 0.8823, 0.5647], ["O", 0.3918, 0.9019, 0.9887], ["O", 0.0889, 0.7208, 0.7857], ["O", 0.7611, 0.3191, 0.6836], ["O", 0.7048, 0.5519, 0.4778], ["Ti", 0.5176, 0.3004, 0.9021], ["Ti", 0.7957, 0.9709, 0.8391], ["O", 0.506, 0.1174, 0.6669], ["O", 0.1361, 0.9473, 0.6355], ["Ti", 0.0812, 0.9373, 0.5825], ["O", 0.5402, 0.8629, 0.5704], ["O", 0.8709, 0.0172, 0.9487], ["O", 0.2948, 0.1209, 0.7573], ["O", 0.9064, 0.6419, 0.8277], ["O", 0.5996, 0.1438, 0.4786], ["O", 0.3057, 0.7866, 0.9191], ["O", 0.6091, 0.9331, 0.5053], ["Ti", 0.9355, 0.5953, 0.934], ["O", 0.7556, 0.7003, 0.6877], ["O", 0.0164, 0.4837, 0.792], ["Ti", 0.5506, 0.0443, 0.8596], ["Ti", 0.776, 0.7073, 0.8508], ["O", 0.3799, 0.9667, 0.6217], ["Ti", 0.3051, 0.0324, 0.8074], ["O", 0.3905, 0.7232, 0.5354], ["Ti", 0.5742, 0.9208, 0.7737], ["O", 0.8327, 0.6664, 0.6081], ["O", 0.2411, 0.3664, 0.9504], ["O", 0.287, 0.0164, 0.6882], ["O", 0.1728, 0.2731, 0.7295], ["Ti", 0.0759, 0.6053, 0.5207], ["O", 0.2741, 0.1749, 0.8283], ["O", 0.2696, 0.5245, 0.851], ["O", 0.3594, 0.7419, 0.6123], ["O", 0.0636, 0.47, 0.7202], ["O", 0.8782, 0.07, 0.8703], ["O", 0.073, 0.0594, 0.7304], ["O", 0.6508, 0.9914, 0.8139], ["O", 0.7548, 0.1092, 0.5447], ["O", 0.5283, 0.8007, 0.9432], ["Ti", 0.9367, 0.7703, 0.7855], ["Ti", 0.1324, 0.3117, 0.6512], ["O", 0.9914, 0.5079, 0.6097], ["O", 0.4026, 0.8803, 0.4799], ["O", 0.8563, 0.3759, 0.4632], ["O", 0.8374, 0.3247, 0.5963], ["O", 0.4709, 0.9818, 0.8975], ["O", 0.6608, 0.8785, 0.7292], ["O", 0.8064, 0.4534, 0.8605], ["O", 0.3463, 0.3929, 0.4769], ["O", 0.8611, 0.0959, 0.6917], ["Ti", 0.1299, 0.1994, 0.5465], ["O", 0.6429, 0.7647, 0.8746], ["Ti", 0.9083, 0.8797, 0.9245], ["O", 0.2037, 0.4395, 0.6471], ["O", 0.6912, 0.0192, 0.8841], ["O", 0.1707, 0.327, 0.8828], ["Ti", 0.7733, 0.439, 0.5016], ["O", 0.8016, 0.6568, 0.9066], ["O", 0.9494, 0.75, 0.9507], ["O", 0.2518, 0.9089, 0.7784], ["O", 0.5505, 0.1899, 0.8665], ["O", 0.6408, 0.644, 0.9733], ["O", 0.0541, 0.5839, 0.9733], ["O", 0.6131, 0.7459, 0.6333], ["O", 0.2028, 0.1767, 0.6573], ["Ti", 0.6025, 0.1308, 0.6258], ["Ti", 0.9924, 0.0206, 0.7792], ["Ti", 0.4966, 0.8085, 0.5152], ["O", 0.0008, 0.9443, 0.5286], ["Ti", 0.4668, 0.8358, 0.619], ["O", 0.8519, 0.8552, 0.8763], ["O", 0.1501, 0.6354, 0.5887], ["O", 0.7583, 0.1562, 0.6254], ["Ti", 0.9834, 0.6691, 0.6094], ["Ti", 0.9411, 0.4907, 0.8442], ["O", 0.1207, 0.1407, 0.4935], ["O", 0.1995, 0.6924, 0.5128], ["Ti", 0.8568, 0.1684, 0.5776], ["O", 0.4968, 0.4866, 0.5229], ["Ti", 0.881, 0.2428, 0.699], ["O", 0.4739, 0.2642, 0.5358], ["O", 0.6708, 0.114, 0.965], ["Ti", 0.6693, 0.7427, 0.9303], ["O", 0.9768, 0.3334, 0.8476], ["O", 0.9269, 0.0538, 0.6041], ["O", 0.4529, 0.6578, 0.8754], ["O", 0.2244, 0.5616, 0.7654], ["Ti", 0.2463, 0.0366, 0.6311], ["O", 0.1442, 0.3261, 0.8011], ["O", 0.9912, 0.2882, 0.6676], ["O", 0.1048, 0.1425, 0.8945], ["O", 0.169, 0.0839, 0.58], ["Ti", 0.4014, 0.8906, 0.934], ["Ti", 0.8292, 0.0205, 0.6472], ["O", 0.5958, 0.2799, 0.6176], ["Ti", 0.7734, 0.3967, 0.9095], ["O", 0.4788, 0.9946, 0.74], ["Ti", 0.0767, 0.5832, 0.7579], ["Ti", 0.2739, 0.4286, 0.8963], ["O", 0.2152, 0.9623, 0.849], ["O", 0.1508, 0.1526, 0.9799]]}, "definitions": "The barrier for holes is the channel's valence edge less the insulator's, and that for electrons is the insulator's conduction edge less the channel's. By our own rule, the glass's valence edge passes over one filled level for every 20 anions, which in oxides usually puts it 0.2 to 0.7 eV under the highest, and with nitrogen can put it further. Its conduction edge passes over up to as many empty levels that are spread over fewer than ten atoms.", "run_times": ["r²SCAN and HSE06 on the channel's crystal in our DFT code (8 atoms): 52 s on 16 vCPUs (AMD EPYC).", "melt, quench and vibrations of the glass with PET-MAD, 6 runs (105 atoms): 1,273 to 3,228 s each on 4 vCPUs (AMD EPYC, Intel Xeon).", "r²SCAN relaxation of the glass in our DFT code, 6 runs (105 atoms): 143 to 1,404 s each on 16 vCPUs (AMD EPYC, Intel Xeon).", "levels of the glass in our DFT code, once with HSE06 and twice with dielectric-dependent PBE0, 6 runs (105 atoms): 282 to 732 s each on 16 vCPUs (AMD EPYC).", "melt and quench of the insulator on the channel with PET-MAD, 10 runs (256 atoms): 581 to 4,197 s each on 16 vCPUs (AMD EPYC, Intel Xeon).", "r²SCAN relaxation of the stack in our DFT code, 10 runs (256 atoms): 304 to 1,620 s each on 16 vCPUs (AMD EPYC, Intel Xeon)."]}